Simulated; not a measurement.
{"formula": "Ba", "space_group": "Im-3m", "property": "sound speeds, the Debye temperature, and rough estimates of the thermal conductivity", "method": {"name": "Christoffel's equation for sound, starting from the crystal as relaxed in vdW-DF2", "program": "VASP 6.6.1", "run_in": "vdW-DF2", "by_quantity": ["Debye temperature, longitudinal speed of sound, transverse speed of sound: vdW-DF2, from the elastic constants"], "in_general": "The elastic constants, from strained cells in the ground state's own method, give the speeds and the Debye temperature. Cahill's model gives the conductivity of a glass, and Slack's formula a rough one for the crystal, with no scattering calculated and the anharmonicity guessed from Poisson's ratio. In our test on 51 measured crystals, with r²SCAN's elastic constants, Slack's was typically off by a factor of 2.6, either way. The ground state's own program gives the stresses. Our own scripts fit the elastic constants to them, and apply the published formulas."}, "structure": {"cell": {"a": 5.046}, "sites": [["Ba", "2a", 0, 0, 0]], "relaxed_in": "vdW-DF2", "starting_structure": "a measured one from the Crystallography Open Database"}, "values": {"longitudinal_sound_speed_of_a_polycrystal_in_km/s": 2.15, "shear_sound_speed_of_a_polycrystal_in_km/s": 1.21, "Debye_mean_of_the_sound_speeds_in_km/s": 1.27, "highest_sound_speed_in_any_direction_in_km/s": 2.53, "lowest_sound_speed_in_any_direction_in_km/s": 0.73, "acoustic_impedance_of_a_polycrystal_in_MRayl": 7.6, "Debye_temperature_from_the_elastic_constants_in_K": 95, "least_lattice_thermal_conductivity_at_300_K_by_Cahill's_model_in_W/(m_K)": 0.16, "lattice_thermal_conductivity_at_300_K_by_Slack's_formula_in_W/(m_K)": null}, "notes_on_the_results": {"notes": ["Sound, from the elastic constants by VASP's vdW-DF2: in a polycrystal 2.15 km/s lengthwise and 1.21 in shear, from a bulk modulus of 9.5 GPa, a shear modulus of 5.2 GPa and a density of 3.55 g/cm³. Its acoustic impedance is 7.6 MRayl.", "The three waves' speeds in km/s are 1.84, 1.67 and 1.67 along a. Over all directions they range from 0.73 to 2.53.", "Debye temperature: 95 K, from a mean speed of 1.27 km/s, which is over the single crystal's directions and weights the slowest waves most.", "Cahill's model gives 0.16 W/(m K) at 300 K for the conductivity that its lattice would have as a glass, which is roughly the least that it could have.", "In vdW-DF2 it is a metal, whose electrons carry and scatter heat, so Slack's estimate is left out."]}, "run_times": {"this_calculation": ["The learned potential PET-OMat, finite-difference Hessian to precondition DFT's relaxation, 2 runs (1 atom): 1 s each on 4 vCPUs (AMD EPYC).", "VASP, vdW-DF2 relaxation in a fixed cell for the elastic constants, 2 runs (1 atom, 19×19×19 k-mesh, 1 step): 72 to 82 s each on 16 vCPUs.", "Together these used 41 vCPU-minutes."]}}